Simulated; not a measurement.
{"formula": "AgCoO2", "space_group": "P6_3/mmc", "property": "point defect", "of": {"defect": "F on O's site"}, "method": {"name": "HSE06 supercell at one k-point, with the atoms held where r²SCAN left them after a search in PBEsol, and corrected for its size", "program": "VASP 6.6.1, with our DFT code for the band gap and the permittivities, and pydefect 0.10.1 for the correction"}, "notes": ["Charges from +1 to −1 were calculated, in a supercell of 96 atoms whose images lie 9.9 Å apart. There, at one mean-value k-point, away from Γ, VASP relaxed ten defect structures with PBEsol, and then, with r²SCAN, the best at each charge that the defect held. A relaxation stops, often at its first step in the second functional, once it is predicted to gain under 4 meV more in the first or 8 meV in the second, and that gain is counted. One that runs out of steps may have up to 50 meV left. The size correction (after Kumagai and Oba) uses a static permittivity of 11.3 to 13.0 by axis.", "Only the nearest neighbours are listed, so longer bonds may be left out. The host's Co may turn high-spin beside a defect, which wasn't sought, so lower states may have been missed.", "HSE06 may make the gap of a non-magnetic compound of Co far too wide, as it does pyrite's by over 1 eV, so levels may lie nearer one edge or both than is given.", "The remaining notes are on the crystal's structure and ground state.", "r²SCAN puts Cu's and Ag's filled d levels too high, so such a compound's gap is typically 0.8 to 1.5 eV too narrow, and can close."], "caution": "Some of these results are doubtful; see the notes after them.", "values": {"host_band_gap_eV": 2.76, "stable_charges": null, "transition_levels": [{"charges": "+1/0", "above_valence_band_eV": null, "below_conduction_band_eV": null}]}, "structure": {"cell": {"a": 2.859, "c": 12.282}, "sites": [["Ag", "2c", "1/3", "2/3", 0.25], ["Co", "2a", 0, 0, 0], ["O", "4f", "1/3", "2/3", 0.0778]], "relaxed_in": "r²SCAN", "starting_structure": "a calculated one from the Materials Project"}, "ground_state": {"method": "r²SCAN", "program": "our DFT code", "energy_above_hull_meV_per_atom": 0, "magnetic_order": "none"}, "notes_on_the_results": {"notes": ["VASP then ran HSE06 on two of the defect's structures and on the perfect cell, with the atoms held. Those are the states that were stable in r²SCAN or might become so, and the hybrid hasn't tested any other charge. The valence-band top is the perfect cell's highest level, moved by r²SCAN's step from its k-point to the true top, and the gap of 2.8 eV is HSE06's by our DFT code.", "The study in r²SCAN has these doubts. At a charge of 0 no state was found that holds the electron tightly, but it may well trap itself on Co, so that charge's energy and levels aren't settled. The hybrid ran only on its structures, so a level beside a charge of 0 isn't settled here either.", "As the Fermi level rises through the gap, the defect's charge seems to go from +1 to 0. (+1/0) isn't settled, and came out 2.31 eV above the valence-band top and 0.46 eV below the conduction-band bottom. No negative state was found to be stable in the gap.", "Counting from the valence-band top, the study from r²SCAN's energies, in the same gap, has (+1/0) at 2.70 eV. Not all of that study's levels are settled.", "At a charge of +1, it has 3 Co at 2.00 Å and 1 Ag at 2.18 Å, where O had 3 Co at 1.91 Å and 1 Ag at 2.12 Å. At a charge of 0, with one unpaired electron and 73% of the atoms' spin on one Co, it has 3 Co at 2.01 Å and 1 Ag at 2.16 Å, where O had 3 Co at 1.91 Å and 1 Ag at 2.12 Å.", "At a charge of 0, HSE06 leaves a force of 2.2 eV/Å, net of any in the perfect cell, on an atom, so that state might gain up to some tenths of an eV by relaxing.", "This method has missed carriers that trap themselves on low-spin Co in its oxides, so it may miss one on Co here, and a level near a band edge may in truth be deeper. At a charge of −1 the extra electrons spread widely from each of the search's usual starting structures that settled in PBEsol, whose conduction band lies too low. So four distorted starting structures were relaxed again at a k-point where that band lies 0.35 eV higher. None gave a settled structure with those electrons localised in the gap. A DX centre isn't ruled out."], "on_the_method": {"known_error": "Twenty donors' levels were 0.13 eV from measured ones on average, but the eight deeper than 0.1 eV were 0.3 off and the worst 1.2."}}, "run_times": {"this_property": ["Our DFT code, r²SCAN single point (8 atoms, 128 k-points): 3 s on 4 vCPUs (AMD EPYC 9R45).", "Our DFT code, HSE06 single point with band energies (8 atoms, 300 k-points, bands at 4 k-points): 50 s on 16 vCPUs (Intel Xeon).", "Our DFT code, r²SCAN single point with band energies (8 atoms, 300 k-points, bands at 4 k-points): 6 s on 4 vCPUs (Intel Xeon).", "Our DFT code, r²SCAN DFPT Γ-point phonons, permittivity and Born charges with their ground state (8 atoms, 363 k-points, further k-points of its own for the field's response): 21 s on 16 vCPUs (AMD EPYC).", "pydefect, finite-size charge corrections, 10 runs: 2 to 3 s each on 4 vCPUs, summing to 21 s.", "Its runs, timed or not, include those on the perfect crystal, and the semilocal search for the defect's structures."]}}